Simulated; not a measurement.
{"property": "core-level binding energies and their shifts (XPS)", "surface": "bare β-Ga₂O₃(010)", "species": "Hacac (acetylacetone (enol)), adsorbed whole. 1 of its C is bonded to 1 O of the surface; 1 of its O is bonded to 1 Ga of the surface; 1 of its C is bonded to 1 Ga of the surface. It donates 1 hydrogen bond. Within the slab 1 Ga–O bond opened and 1 Ga–O bond formed.", "structure_from": "r²SCAN+rVV10 in our DFT code relaxed it, after a search with a learned potential. It's the lowest structure found in which the adsorbate stays whole, but the search also met a lower product of a reaction. In that functional it lies at -2.29 eV from the clean slab and the free adsorbate.", "series": ["Core levels after adsorption of Hacac on bare oxides, changing the oxide", "Core levels after adsorption of Hacac on β-Ga₂O₃(010), changing how the surface is ended"], "slab": "The slab was cut from the bulk crystal, with 6 planes, of which the lowest 2 are held. Its back is bare and relaxed. Here its cell has 48 Ga, 74 O, 5 C and 8 H in all, on 1.37 nm², which makes 0.73 of the added species per nm². The clean face is metastable, as a rearranged form of a slab of 120 atoms lies about 1.2 eV lower in r²SCAN+rVV10.", "definition": "A binding energy is the energy that takes one electron out of that atom's core shell, with the other electrons relaxed and the nuclei held, as in the main line of an X-ray photoelectron spectrum (XPS). It counts from the clean face's vacuum level, with the substrate's own lines held where they are on the clean face, as spectra are aligned in practice. A measured spectrum counts from the sample's Fermi level, and so lies several eV lower, so it's the distances between the lines here, the substrate's included, that compare with one. A shift is this line less the other, so that a positive one is a higher binding energy. Its initial-state part is the change in the depth of the shell's Kohn–Sham level without a hole, and its final-state part is the rest, which is negative where the hole is better screened. Satellites, multiplets and vibrations are left out.", "method": "Plane-wave PAW DFT in VASP 6.6.1, in r²SCAN, HSE06 and PBEsol, all on that one structure, with a cutoff of 450 eV, real-space projectors, Gaussian smearing of 0.05 eV, the Γ point, and the Coulomb kernel cut off across the vacuum. The PAW files are Ga_d, O, C and H. Each energy is the difference of two self-consistent total energies, with and without the hole (ΔSCF). The hole is spherical and has no spin, and the rest of the core is frozen. The runs have no spin. The electron leaves the slab. Our own classical correction turns the thin slab, with a hole in every cell, into a thick solid with one hole. It treats the hole as a charge in a layered dielectric (after Komsa and Pasquarello, Phys. Rev. Lett. 110, 095505, 2013), whose permittivity is the slab's own answer to a field in r²SCAN. With a hole the bands' fillings are held, with few or no empty bands, so VASP's warnings of too few bands and of their order are expected. The energy is minimised until a step gains under 3 meV, or for at most 16 steps (twice, if those still gain over 30), in PBEsol from the ground state's orbitals, and then in each other functional from the last one's. That aims at the state which grows out of the ground state, though where the hole pulls an empty level down, electrons can drift into it. Charges are Bader's, from critic2, and count the hole's own. They're only a rough guide to a shift, since a hole makes its atom's basin swell, and the border between two atoms of one element moves easily. So a species' gain of Bader electrons overstates what the hole draws from the slab, most of all where its atom is bonded to the surface. A bond here is a distance within about 0.4 Å of the sum of two covalent radii.", "scale": "The calculation gives only differences, so each functional is made to match one measured line of each element, which no shift depends on: O 1s at 539.9 eV in H2O gas (as given by Ozaki et al., 2016); C 1s at 290.84 eV in CH4 gas (as given by Wang and Chong, 2025); Ga 2p3/2 at 1116.4 eV from the Fermi level in gallium (as given by the X-Ray Data Booklet), with HSE06 made to match r²SCAN on GaMe3 gas instead. ", "known_errors": "Our lab check was on OH, water and small molecules on oxides, half of them on TiO₂. r²SCAN missed 14 measured shifts between two lines of one element in one sample by 0.30 eV on average, or 11% of their mean size (HSE06 by 0.31 eV and PBEsol by 0.29 eV), and by 1.1 at most, and had the right sign in 14 of the 14 of 0.2 eV or more. It missed 4 distances between lines of unlike elements by 0.34 eV on average, or 0.16% (HSE06 by 0.26 eV and PBEsol by 0.53 eV), and by 0.5 at most. That met our own marks. It had no case like this one, with such a species on this sort of substrate, so these values' errors may be larger. The scale of Ga is set in a metallic crystal, and carries over to other materials less well. On such scales r²SCAN's binding energies of gases were off from measurements by -0.1 to +0.1 eV for Sn, -1.2 to -0.3 eV for Ti, -1.1 to -0.3 eV for Cr, +0.3 to +0.4 eV for Fe and +0.2 to +0.9 eV for Co (at most 0.3%), and no other element was tested. A distance between such a line and another element's has that error too, and shifts between like compounds should be surer. On the molecules by which we chose the PAW files, r²SCAN's shifts differed on average from those of all-electron PySCF, whose whole core relaxes, by 0.03 eV for O (2%; 8 molecules; 0.05 eV in the final-state part alone), 0.05 eV for C (1%; 10 molecules; 0.03 eV in the final-state part alone) and 0.04 eV for Ga (2%; 4 molecules; 0.29 eV in the final-state part alone). In tests on a few insulators and semiconductors, a line moved by 0.03 eV on average and 0.16 at most with the holes twice as far apart, at the same coverage (21 holes, in PBEsol); by 0.03 eV on average and 0.10 at most with a thicker slab (9 holes, in PBEsol); by 0.01 eV on average and 0.08 at most with a finer k-mesh (15 holes, in PBEsol); by 0.03 eV on average and 0.13 at most with a cutoff of 600 eV and exact projectors (9 holes, in r²SCAN). Between our thin slabs of one compound, the distance of the substrate's own lines from each other varies by up to about 0.4 eV (0.7 in SrTiO₃). No shift of a surface species from a free molecule was checked against measurements, and such a one also has the error of the face's vacuum level. The lines are for this coverage, and include the field of the species in the other cells. In three PBEsol tests outside metals, a quarter of the coverage moved a line by 0.14 to 0.37 eV, or 14 to 27% of the species' change to the vacuum level. A line also depends on its structure: bonds 0.02 Å shorter moved one molecule's Hf 4f by 0.22 eV.", "substrate": {"about": "Its own lines are of a hole on one atom near the clean slab's middle, which is only 4 Å under its outermost atoms, moved by their initial-state shifts to the mean of that element's atoms there.", "binding_energy_eV": {"Ga 2p3/2": {"r²SCAN": 1123.11, "HSE06": 1123.21, "PBEsol": 1122.89}, "O 1s": {"r²SCAN": 536.34, "HSE06": 536.29, "PBEsol": 536.42}}, "standard_deviation_of_those_atoms'_levels_in_r²SCAN_eV": {"Ga": 0.11, "O": 0.21}, "electronic_permittivity_in_the_slab's_middle_in_r²SCAN": 3.9, "change_of_the_vacuum_level_from_the_clean_face's_in_r²SCAN_eV": -0.46}, "lines": [{"line": "O 1s", "atom": "O1", "which_is": "O in Hacac, bonded to C, and to Ga of the surface", "atoms_like_it_with_itself": 1, "bond_lengths_ang": {"C": [1.27], "surface Ga": [1.88]}, "height_over_the_clean_face's_outermost_heavy_atom_ang": 1.4, "binding_energy_eV": {"r²SCAN": 537.76, "HSE06": 537.76, "PBEsol": 537.79}, "shifts": [{"from": "the substrate's own line", "eV": {"r²SCAN": 1.42, "HSE06": 1.46, "PBEsol": 1.36}, "initial-state_part_in_r²SCAN_eV": 0.82, "final-state_part_in_r²SCAN_eV": 0.6}, {"from": "free Hacac's O bonded to C", "eV": {"r²SCAN": 0.55, "HSE06": 0.57, "PBEsol": 0.46}, "initial-state_part_in_r²SCAN_eV": 1.69, "final-state_part_in_r²SCAN_eV": -1.14}], "in_r²SCAN": {"bader_charge_without_and_with_the_hole_e": [-1.24, -0.73], "species'_gain_of_bader_electrons_with_the_hole": 0.31, "correction_for_the_hole's_images_already_included_eV": 2.39}}, {"line": "C 1s", "atom": "C2", "which_is": "C in Hacac, bonded to O and 2 C, and to O of the surface", "atoms_like_it_with_itself": 1, "bond_lengths_ang": {"O": [1.39], "C": [1.52, 1.56], "surface O": [1.42]}, "height_over_the_clean_face's_outermost_heavy_atom_ang": 1.6, "binding_energy_eV": {"r²SCAN": 293.19, "HSE06": 293.28, "PBEsol": 293.2}, "shifts": [{"from": "free Hacac's C bonded to O and 2 C (the one at 292.87 eV in r²SCAN, 1.31, 1.38 and 1.49 Å from its heavy neighbours)", "eV": {"r²SCAN": 0.32, "HSE06": 0.27, "PBEsol": 0.34}, "initial-state_part_in_r²SCAN_eV": 1.34, "final-state_part_in_r²SCAN_eV": -1.02}], "in_r²SCAN": {"bader_charge_without_and_with_the_hole_e": [1.12, 0.0], "species'_gain_of_bader_electrons_with_the_hole": 0.67, "correction_for_the_hole's_images_already_included_eV": 2.44}}, {"line": "C 1s", "atom": "C3", "which_is": "C in Hacac, bonded to H and 2 C, and to Ga of the surface", "atoms_like_it_with_itself": 1, "bond_lengths_ang": {"H": [1.09], "C": [1.42, 1.56], "surface Ga": [2.06]}, "height_over_the_clean_face's_outermost_heavy_atom_ang": 1.8, "binding_energy_eV": {"r²SCAN": 289.96, "HSE06": 290.02, "PBEsol": 290.1}, "shifts": [{"from": "free Hacac's C bonded to H and 2 C", "eV": {"r²SCAN": -0.18, "HSE06": -0.14, "PBEsol": -0.14}, "initial-state_part_in_r²SCAN_eV": 1.27, "final-state_part_in_r²SCAN_eV": -1.45}], "in_r²SCAN": {"bader_charge_without_and_with_the_hole_e": [-0.2, -1.18], "species'_gain_of_bader_electrons_with_the_hole": 0.39, "correction_for_the_hole's_images_already_included_eV": 2.44}}, {"line": "O 1s", "atom": "O4", "which_is": "O in Hacac, bonded to H and C", "atoms_like_it_with_itself": 1, "bond_lengths_ang": {"H": [0.98], "C": [1.39]}, "hydrogen_bonds": ["donated to O, 1.91 Å from the H"], "height_over_the_clean_face's_outermost_heavy_atom_ang": 2.2, "binding_energy_eV": {"r²SCAN": 537.37, "HSE06": 537.34, "PBEsol": 537.4}, "shifts": [{"from": "the substrate's own line", "eV": {"r²SCAN": 1.03, "HSE06": 1.05, "PBEsol": 0.97}, "initial-state_part_in_r²SCAN_eV": -0.32, "final-state_part_in_r²SCAN_eV": 1.35}, {"from": "free Hacac's O bonded to H and C", "eV": {"r²SCAN": -1.32, "HSE06": -1.32, "PBEsol": -1.32}, "initial-state_part_in_r²SCAN_eV": -0.51, "final-state_part_in_r²SCAN_eV": -0.81}], "in_r²SCAN": {"bader_charge_without_and_with_the_hole_e": [-1.21, -0.78], "species'_gain_of_bader_electrons_with_the_hole": 0.26, "correction_for_the_hole's_images_already_included_eV": 2.47}}, {"line": "C 1s", "atom": "C5", "which_is": "C in Hacac, bonded to O and 2 C", "atoms_like_it_with_itself": 1, "bond_lengths_ang": {"O": [1.27], "C": [1.42, 1.49]}, "height_over_the_clean_face's_outermost_heavy_atom_ang": 2.0, "doubt": "Its energy was slow to settle, probably as electrons drifted into a level that the hole pulls down. So every functional's value may include some or all of that transfer, and a measured line may be split, or lie higher. ", "binding_energy_eV": {"r²SCAN": 292.84, "HSE06": 293.2, "PBEsol": 292.71}, "shifts": [{"from": "free Hacac's C bonded to O and 2 C (the one at 292.87 eV in r²SCAN, 1.25, 1.43 and 1.50 Å from its heavy neighbours)", "eV": {"r²SCAN": -0.03, "HSE06": 0.12, "PBEsol": -0.13}, "initial-state_part_in_r²SCAN_eV": 1.67, "final-state_part_in_r²SCAN_eV": -1.7}], "in_r²SCAN": {"bader_charge_without_and_with_the_hole_e": [0.78, -0.32], "species'_gain_of_bader_electrons_with_the_hole": 0.37, "correction_for_the_hole's_images_already_included_eV": 2.41}}, {"line": "C 1s", "atom": "C6", "which_is": "C in Hacac, bonded to 3 H and C", "atoms_like_it_with_itself": 1, "bond_lengths_ang": {"H": [1.09, 1.09, 1.1], "C": [1.52]}, "height_over_the_clean_face's_outermost_heavy_atom_ang": 2.3, "binding_energy_eV": {"r²SCAN": 289.96, "HSE06": 289.96, "PBEsol": 289.96}, "shifts": [{"from": "free Hacac's C bonded to 3 H and C (the one at 291.21 eV in r²SCAN, 1.49 Å from its heavy neighbour)", "eV": {"r²SCAN": -1.26, "HSE06": -1.28, "PBEsol": -1.24}, "initial-state_part_in_r²SCAN_eV": -0.06, "final-state_part_in_r²SCAN_eV": -1.2}], "in_r²SCAN": {"bader_charge_without_and_with_the_hole_e": [0.0, -1.13], "species'_gain_of_bader_electrons_with_the_hole": 0.2, "correction_for_the_hole's_images_already_included_eV": 2.53}}, {"line": "C 1s", "atom": "C7", "which_is": "C in Hacac, bonded to 3 H and C", "atoms_like_it_with_itself": 1, "bond_lengths_ang": {"H": [1.09, 1.09, 1.09], "C": [1.49]}, "height_over_the_clean_face's_outermost_heavy_atom_ang": 2.8, "binding_energy_eV": {"r²SCAN": 290.82, "HSE06": 290.89, "PBEsol": 290.76}, "shifts": [{"from": "free Hacac's C bonded to 3 H and C (the one at 290.88 eV in r²SCAN, 1.50 Å from its heavy neighbour)", "eV": {"r²SCAN": -0.06, "HSE06": -0.05, "PBEsol": -0.12}, "initial-state_part_in_r²SCAN_eV": 1.0, "final-state_part_in_r²SCAN_eV": -1.06}], "in_r²SCAN": {"bader_charge_without_and_with_the_hole_e": [-0.07, -1.15], "species'_gain_of_bader_electrons_with_the_hole": 0.2, "correction_for_the_hole's_images_already_included_eV": 2.6}}, {"line": "Ga 2p3/2", "atom": "Ga8", "which_is": "surface Ga bonded to 3 O, and to C of the species", "atoms_like_it_with_itself": 1, "bond_lengths_ang": {"O": [1.77, 1.87, 2.03], "species C": [2.06]}, "height_over_the_clean_face's_outermost_heavy_atom_ang": 0.1, "binding_energy_eV": {"r²SCAN": 1122.77, "HSE06": 1122.82, "PBEsol": 1122.61}, "shifts": [{"from": "the substrate's own line", "eV": {"r²SCAN": -0.34, "HSE06": -0.4, "PBEsol": -0.28}, "initial-state_part_in_r²SCAN_eV": -0.03, "final-state_part_in_r²SCAN_eV": -0.31}], "in_r²SCAN": {"bader_charge_without_and_with_the_hole_e": [1.73, 2.04], "correction_for_the_hole's_images_already_included_eV": 2.27}}, {"line": "O 1s", "atom": "O9", "which_is": "surface O bonded to Ga, and to C of the species", "atoms_like_it_with_itself": 1, "bond_lengths_ang": {"Ga": [1.83], "species C": [1.42]}, "height_over_the_clean_face's_outermost_heavy_atom_ang": 0.2, "binding_energy_eV": {"r²SCAN": 536.7, "HSE06": 536.66, "PBEsol": 536.82}, "shifts": [{"from": "the substrate's own line", "eV": {"r²SCAN": 0.36, "HSE06": 0.37, "PBEsol": 0.4}, "initial-state_part_in_r²SCAN_eV": 0.08, "final-state_part_in_r²SCAN_eV": 0.28}], "in_r²SCAN": {"bader_charge_without_and_with_the_hole_e": [-1.21, -0.73], "correction_for_the_hole's_images_already_included_eV": 2.31}}, {"line": "Ga 2p3/2", "atom": "Ga10", "which_is": "surface Ga bonded to 3 O, and to O of the species", "atoms_like_it_with_itself": 1, "bond_lengths_ang": {"O": [1.76, 1.86, 1.87], "species O": [1.88]}, "height_over_the_clean_face's_outermost_heavy_atom_ang": -0.1, "binding_energy_eV": {"r²SCAN": 1122.86, "HSE06": 1122.95, "PBEsol": 1122.71}, "shifts": [{"from": "the substrate's own line", "eV": {"r²SCAN": -0.25, "HSE06": -0.27, "PBEsol": -0.19}, "initial-state_part_in_r²SCAN_eV": -0.28, "final-state_part_in_r²SCAN_eV": 0.03}], "in_r²SCAN": {"bader_charge_without_and_with_the_hole_e": [1.91, 2.31], "correction_for_the_hole's_images_already_included_eV": 2.21}}, {"line": "O 1s", "atom": "O11", "which_is": "surface O bonded to 3 Ga", "atoms_like_it_with_itself": 1, "bond_lengths_ang": {"Ga": [1.78, 2.03, 2.04]}, "height_over_the_clean_face's_outermost_heavy_atom_ang": 0.1, "binding_energy_eV": {"r²SCAN": 536.4, "HSE06": 536.38, "PBEsol": 536.49}, "shifts": [{"from": "the substrate's own line", "eV": {"r²SCAN": 0.06, "HSE06": 0.09, "PBEsol": 0.07}, "initial-state_part_in_r²SCAN_eV": 0.24, "final-state_part_in_r²SCAN_eV": -0.18}], "in_r²SCAN": {"bader_charge_without_and_with_the_hole_e": [-1.25, -0.77], "correction_for_the_hole's_images_already_included_eV": 2.2}}], "agreement_of_the_functionals": {"shifts_whose_sign_they_agree_on": 10, "shifts_whose_sign_they_disagree_on": 1, "other_shifts_within_0.1_eV_of_zero_in_one_or_more": 2, "their_mean_span": "0.08 eV, or 14% of the shifts' mean size"}, "clean_face's_top_atoms'_binding_energies_in_r²SCAN_eV": ["O bonded to 2 Ga, 0.0 Å deep: 535.48", "Ga bonded to 3 O, 0.4 Å deep: 1123.61", "O bonded to 3 Ga, 0.0 Å deep: 536.66", "Ga bonded to 4 O, 0.4 Å deep: 1123.31", "Ga bonded to 6 O, 1.5 Å deep: 1123.10", "O bonded to 4 Ga, 1.7 Å deep: 536.50", "Ga bonded to 4 O, 1.5 Å deep: 1122.93", "O bonded to 3 Ga, 1.7 Å deep: 536.18"], "structure": {"about": "In Å, with z along the outward normal. The atoms with lines are numbered, and the rest of the species and the slab's nearest atoms follow.", "cell_ang": [[11.595, 0.0, 0.0], [-2.913, 11.854, 0.0], [0.0, 0.0, 22.0]], "atoms": ["O1 0.00 0.00 0.00", "C2 1.41 2.49 0.21", "C3 2.03 1.07 0.41", "O4 0.16 2.64 0.80", "C5 1.15 -0.04 0.55", "C6 2.35 3.51 0.83", "C7 1.55 -1.23 1.35", "Ga8 3.06 0.72 -1.33", "O9 1.31 2.72 -1.19", "Ga10 -0.38 -0.99 -1.56", "O11 3.74 -1.19 -1.37", "H 0.85 -2.05 1.21", "H 1.57 -0.95 2.40", "H 2.56 -1.55 1.07", "H 2.84 1.05 1.14", "H 2.40 3.37 1.91", "H 3.35 3.42 0.40", "H 1.96 4.52 0.66", "H -0.50 2.31 0.16", "O -1.94 -1.80 -1.49", "O 4.30 1.98 -1.44", "Ga 5.46 -1.21 -1.86", "Ga 1.21 4.44 -1.80", "O 1.15 -2.05 -1.57", "O -0.29 0.19 -3.01", "O 2.36 0.26 -2.99", "O -1.50 2.20 -1.46", "Ga 2.56 -1.64 -2.98", "Ga -0.49 2.11 -3.02", "O 2.46 4.23 -3.19", "O -0.23 4.09 -3.07", "O 1.09 6.17 -1.45", "O 5.61 0.13 -3.08", "Ga -0.34 -0.78 -4.59", "Ga -3.04 -1.63 -2.92", "Ga 5.30 2.10 -2.94", "O 3.84 -1.64 -4.50", "O 2.52 -3.59 -3.09", "O -0.27 -3.74 -3.23", "Ga 1.03 -3.87 -1.88", "Ga 2.51 1.28 -4.52", "O 6.93 -2.07 -1.38", "Ga -3.15 1.73 -1.79"]}, "run_times": ["the ground state of a slab in VASP, in PBEsol and then r²SCAN and then HSE06, with its answer to a field (135 atoms): 2,482 s on 16 vCPUs (AMD EPYC).", "a core hole of a slab in VASP, in PBEsol and then r²SCAN and then HSE06, 11 runs (135 atoms): 1,537 to 3,333 s each on 16 vCPUs (AMD EPYC, Intel Xeon)."]}